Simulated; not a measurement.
{"formula": "CaLaIr4", "space_group": "F-43m", "property": "plasma frequency and Fermi velocity", "method": {"name": "r²SCAN", "program": "The DFT code and BoltzTraP2 26.3.1", "known_error": "In our tests on 28 metals, its plasma frequencies missed the measured ones by 13% in the median and were mostly too high, most of all in the magnets Fe and FeSn, at 1.7 and 2.6 times the measured."}, "notes": ["BoltzTraP2 interpolated the bands from 72 irreducible k-points. The sums over the Fermi surface are at 300 K, without spin–orbit coupling. The plasma frequency is Drude's, unscreened. All electrons are taken to have one mean free path λ, which isn't calculated. Correlations that make electrons heavier are left out."], "structure": {"cell": {"a": 7.628}, "sites": [["Ca", "4a", 0, 0, 0], ["La", "4c", 0.25, 0.25, 0.25], ["Ir", "16e", 0.6253, 0.6253, 0.6253]], "relaxed_in": "r²SCAN", "starting_structure": "a calculated one from the Alexandria database"}, "values": {"plasma_frequency_eV": 3.18, "rms_fermi_velocity_1e5_m_per_s": 2.56, "resistivity_times_mean_free_path_1e-16_ohm_m2": 14.1}, "ground_state": {"method": "r²SCAN", "program": "dft", "energy_above_hull_meV_per_atom": 8, "magnetic_order": "none"}, "notes_on_the_results": {"notes": ["On their own k-mesh, these sums have 1.10 states per eV and atom at the Fermi level."]}, "run_times": {"this_property": ["r²SCAN single point with band energies, 3 runs (6 atoms, 432 k-points): from 8 s (bands at 35 k-points) to 36 s (bands at 320 k-points) on 4 vCPUs (AMD EPYC), summing to 56 s.", "BoltzTraP2, band interpolation and Boltzmann transport, 2 runs (6 atoms, 7 bands): 4 s (35 irreducible k-points) and 5 s (72 irreducible k-points) on 4 vCPUs (AMD EPYC).", "Together these used 4.3 vCPU-minutes."]}}